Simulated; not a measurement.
{"material": "amorphous Ge₂₃Ga₁₇Se₆₀", "nominal_atomic_percent": {"Ga": 17.0, "Ge": 23.0, "Se": 60.0}, "how_its_cells_were_made": "A learned potential (a NEP) cooled 6 melts of about 100 atoms (starting temperature 1200 K) at 0.7 K/ps, under 0.3 GPa, and another, PET-MAD, annealed them. VASP, in r²SCAN+rVV10 without spin, then relaxed each glass's atoms and volume at 0 K. The melts were cooled under a load, which was chosen to bring six trial glasses near their measured densities. So fast a quench leaves more disorder than a real glass has, and the composition may really crystallise or unmix.", "cell": "Number 1 of 6. One cell's values scatter about the glass's.", "atoms_in_the_cell": {"Ga": 16, "Ge": 22, "Se": 58}, "structure": {"method": "A learned potential's quench, last relaxed in r²SCAN+rVV10 by our DFT code.", "cubic_cell_side_angstrom": 13.753, "positions_angstrom": {"Ga": [[4.36, 1.0, 6.78], [6.97, 0.8, 0.56], [6.71, 4.22, 0.04], [5.08, 2.38, 3.48], [12.86, 4.72, 0.7], [3.4, 12.89, 2.79], [12.15, 1.76, 12.3], [12.45, 8.13, 5.82], [7.14, 7.35, 5.85], [6.06, 8.85, 11.03], [10.69, 1.32, 2.0], [8.48, 13.11, 7.51], [8.72, 12.45, 2.1], [2.77, 10.17, 10.64], [9.87, 6.82, 8.14], [9.95, 12.64, 12.92]], "Ge": [[11.57, 0.91, 5.64], [8.62, 4.83, 2.98], [1.74, 2.8, 5.34], [4.16, 6.3, 4.48], [1.48, 7.31, 12.54], [1.23, 3.57, 11.85], [12.95, 4.56, 7.47], [12.27, 7.83, 0.94], [1.31, 13.67, 11.38], [12.95, 11.16, 3.71], [9.03, 2.82, 7.03], [4.46, 5.41, 10.88], [1.99, 9.48, 2.47], [8.41, 7.77, 0.12], [7.15, 9.02, 3.18], [9.56, 9.84, 9.97], [6.62, 5.17, 8.54], [5.3, 11.69, 8.66], [1.04, 7.54, 4.97], [13.56, 7.58, 9.02], [1.24, 0.43, 4.73], [11.61, 12.66, 10.13]], "Se": [[5.32, 7.09, 9.32], [2.24, 7.12, 2.71], [6.41, 8.67, 0.98], [8.32, 1.13, 2.56], [0.09, 4.45, 5.19], [6.2, 4.37, 2.43], [1.37, 10.1, 4.66], [4.01, 8.77, 12.2], [10.23, 9.14, 0.83], [12.25, 6.13, 2.57], [8.0, 1.35, 8.67], [13.56, 0.09, 13.16], [13.26, 12.96, 5.91], [6.2, 1.66, 5.41], [5.42, 8.75, 4.8], [2.7, 1.86, 11.2], [10.23, 0.63, 11.21], [11.2, 6.07, 6.27], [2.82, 6.97, 6.43], [12.03, 2.2, 3.71], [13.51, 9.44, 7.48], [8.89, 5.47, 0.5], [7.18, 2.29, 12.54], [3.48, 10.19, 8.37], [11.17, 7.8, 9.88], [8.07, 11.07, 3.87], [8.09, 7.67, 11.56], [12.89, 3.43, 10.79], [12.57, 6.46, 12.74], [8.68, 7.25, 3.89], [3.0, 3.58, 3.5], [6.67, 11.09, 10.52], [4.85, 5.58, 13.17], [4.71, 0.85, 1.55], [9.46, 13.74, 5.36], [11.07, 12.73, 1.35], [7.65, 12.24, 13.66], [6.31, 5.13, 6.2], [3.86, 10.74, 1.8], [11.25, 10.93, 11.79], [11.3, 9.51, 4.34], [8.24, 8.46, 7.62], [2.04, 5.54, 10.59], [10.5, 11.75, 8.25], [4.49, 0.1, 9.0], [0.11, 9.7, 0.9], [1.28, 3.8, 0.44], [2.85, 12.09, 12.08], [8.91, 4.74, 9.07], [1.19, 13.7, 2.43], [2.74, 2.71, 7.4], [0.05, 13.17, 9.4], [11.6, 2.26, 7.61], [0.59, 9.05, 10.95], [5.39, 3.55, 9.74], [3.28, 13.01, 5.31], [11.03, 3.01, 0.28], [6.69, 11.67, 6.77]]}}, "density": {"method": "The volume that VASP's r²SCAN+rVV10 gave after the learned potential's quench.", "known_error": "It was about 4% under the measured density in 32 chalcogenide glasses and films.", "g_per_cm3": 4.66}, "thermal_conductivity": {"method": "Calculated by the harmonic theory of Allen and Feldman, in r²SCAN+rVV10 without spin, by our plane-wave PAW DFT code. That relaxed the cell's atoms again at its volume, to 0.003 eV/Å, and found its force constants by perturbation theory, at 420 eV and Γ. They were interpolated to 4×4×4 wavevectors, with the long-ranged forces of the Born charges. A mode's diffusivity sums its couplings to the others by the heat flux, and we gave that sum's delta function a Gaussian's standard deviation of 0.46 meV, which is four spacings of the lower half of the modes. The modes have Bose–Einstein statistics, and the structure is frozen at every temperature. Anharmonicity, the long free paths of sound waves, any electrons' heat and a film's interfaces are left out.", "known_error": "It usually reads low, and it failed its check on changes. For about 35 chalcogenide glasses and films at room temperature, it gave a median of about 0.75 of the measured value, and 0.6 to 1.15 for eight in ten. Most bulk selenides read about 0.7, as did Ge₂Sb₂Te₅, the best-measured film, while one laboratory's films and two Te-rich glasses mostly read high. It followed the changes among bulk Ge–Ga–Se glasses, but among like tellurides it did worse than assuming none. Other temperatures are unchecked, and many such glasses soften or crystallise below 600 K.", "at_300_k_w_per_m_k": 0.211, "along_x_y_and_z_at_300_k_w_per_m_k": [0.232, 0.216, 0.185], "by_temperature_w_per_m_k": {"100 K": 0.183, "150 K": 0.198, "200 K": 0.205, "250 K": 0.209, "300 K": 0.211, "400 K": 0.213, "500 K": 0.214, "600 K": 0.214}}, "dielectric_response": {"method": "Perturbation theory in r²SCAN+rVV10 by our DFT code, on one shifted k-point, with the ions' part from the harmonic modes at Γ. One soft mode can dominate that part in a cell.", "known_error": "These weren't checked against measurements, and defect levels in a quenched cell's gap can inflate them. In 99 chalcogenide cells the electronic constant was a median 6% above that of a method in VASP, and the static one 9%.", "electronic_dielectric_constant": 7.5, "static_dielectric_constant": 13.5, "mean_born_charges_e": {"Ga": 2.52, "Ge": 2.45, "Se": -1.63}}, "run_times": ["r²SCAN+rVV10 relaxation, perturbation theory with a field and Allen–Feldman sums in our DFT code (96 atoms): 2,537 s on 16 vCPUs (AMD EPYC)."]}